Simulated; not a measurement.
{"formula": "CoHfF6", "space_group": "R-3", "property": "dielectric response", "method": {"name": "r²SCAN+U (U = 2.3 eV on Co) finite displacements for the vibrations and the Born charges, by forces and Berry phases, and HSE06 perturbation theory for the electronic permittivity, at 0 K, in its magnetic order and averaged over that order's domains", "program": "dft", "known_error": "In our tests of this method on magnetic insulators in which HSE06 gave a value, most of them with a U, the electronic permittivity was typically 5% from the measured one (12 crystals, whose mean errors reached 10%), and the static one typically 7% (15, many measured at room temperature, whose mean errors reached 21%)."}, "notes": ["Perturbation theory here doesn't take r²SCAN with spin, so the electronic permittivity is HSE06's, on the same structure.", "The indices and the reflectance, at normal incidence, hold well below the gap and above the vibrations, and the polarisability is by Clausius and Mossotti's relation. A single permittivity is a mean over directions, and the single index and the reflectance follow from the mean electronic permittivity. The principal indices are listed lowest first, and the birefringence is their spread.", "Tensors have x along a and y in the plane of a and b, and a Born tensor is that of the atom at its site's listed position, with a row for each direction of the field.", "The listed frequencies are harmonic, at Γ and transverse, with each degenerate set given once. Stability away from Γ wasn't calculated.", "The values leave out spin–orbit coupling.", "The remaining notes are on the crystal's structure and ground state.", "In our tests on five chlorides and bromides, the gap in r²SCAN with a U was up to 1.5 eV too narrow. We have tested no fluoride, whose gap may be several eV too narrow.", "r²SCAN+U can choose the wrong magnetic order, or give one to a crystal that really has none."], "structure": {"cell": {"a": 5.443, "c": 13.874}, "sites": [["Co", "3a", 0, 0, 0], ["Hf", "3b", 0, 0, 0.5], ["F", "18f", 0.004, 0.4071, 0.2499]], "relaxed_in": "r²SCAN+U (U = 2.3 eV on Co)", "starting_structure": "a calculated one from the Alexandria database"}, "values": {"static_permittivity": 5.89, "electronic_permittivity": 2.13, "ionic_permittivity": 3.76, "refractive_index": 1.46, "principal_refractive_indices": [1.458, 1.458, 1.462], "birefringence": 0.004, "reflectance_below_the_gap": 0.035, "electronic_polarisability_Å3_per_formula_unit": 7.75, "static_permittivity_tensor": [[5.52, 0, 0], [0, 5.52, 0], [0, 0, 6.63]], "electronic_permittivity_tensor": [[2.13, 0, 0], [0, 2.13, 0], [0, 0, 2.14]], "born_charges_e": [{"site": "Co", "mean": 2.43, "tensor": [[2.38, -0.23, 0], [0.23, 2.38, 0], [0, 0, 2.51]]}, {"site": "Hf", "mean": 4.68, "tensor": [[4.67, 0.3, 0], [-0.3, 4.67, 0], [0, 0, 4.71]]}, {"site": "F", "mean": -1.19, "tensor": [[-1.33, -0.5, 0.62], [-0.48, -1.02, 0.45], [0.63, 0.47, -1.2]]}], "infrared_active_frequencies_cm-1": [134, 160, 169, 175, 271, 287, 487, 495], "permittivity_that_each_adds": [0.18, 0.16, 0.93, 1.05, 0.03, 0.36, 0.38, 0.67], "other_optical_frequencies_cm-1": [86, 163, 246, 262, 494, 651], "highest_polar_longitudinal_frequency_cm-1": 618}, "ground_state": {"method": "r²SCAN+U", "program": "dft", "energy_above_hull_meV_per_atom": 15, "magnetic_order": "antiferromagnetic"}, "notes_on_the_results": {"notes": ["Of the 3.76 that the ions add to the mean permittivity, 1.05 comes from the vibration at 175 cm⁻¹ (kinetic energy 52% F, 25% Hf and 23% Co), 0.93 from that at 169 cm⁻¹ (78% F and 19% Hf) and 0.67 from that at 495 cm⁻¹ (90% F). The lowest vibration that adds 0.1 or more is at 134 cm⁻¹ (97% F), and adds 0.18. The polar vibrations' mean frequency, weighted by what each adds and taken over inverse squares, is 202 cm⁻¹.", "The lowest optical vibration's kinetic energy is 100% F, and the highest one's 100% F.", "The structure's symmetry forbids piezoelectricity.", "For comparison, the crystal was relaxed again and calculated wholly in PBEsol, with a U of 3.32 eV on Co. Its volume there is 8.3% larger. Its gap on the k-mesh is then 3.41 eV. That gives a mean electronic permittivity of 2.25 and a static one of 5.85, with the lowest vibration at 31 cm⁻¹. That relaxation, and any run in PBEsol with phonons or Berry phases, count in this record's times, but not in its values."]}, "run_times": {"this_property": ["r²SCAN+U finite-difference Γ-point phonons with their ground state (16 atoms, 48 k-points, spin-polarised): 39 min on 16 vCPUs (AMD EPYC).", "r²SCAN+U single point with Berry-phase polarisation, 25 runs (16 atoms, 60 k-points, spin-polarised): 14 to 31 s each on 16 vCPUs (AMD EPYC), summing to 9.7 min.", "HSE06 single point (16 atoms, 12 k-points, spin-polarised): 2.1 min on 16 vCPUs (AMD EPYC).", "HSE06 DFPT permittivity and Born charges with their ground state (16 atoms, 12 k-points, further k-points of its own for the field's response, spin-polarised): 5.8 min on 16 vCPUs (AMD EPYC).", "PBEsol+U single point, 4 runs (16 atoms, spin-polarised): from 13 s (24 k-points, light settings) to 22 s (48 k-points) on 4 vCPUs (AMD EPYC), summing to 70 s.", "PBEsol+U single point (16 atoms, 168 k-points, spin-polarised): 43 s on 16 vCPUs (AMD EPYC).", "PBEsol+U search for the lowest filling of the orbitals, 2 runs (16 atoms, 12 k-points, spin-polarised, light settings): 7 s to 2.2 min each on 4 vCPUs (AMD EPYC).", "PBEsol+U relaxation (16 atoms, 48 k-points, spin-polarised, 9 steps): 25 s on 16 vCPUs (AMD EPYC).", "PBEsol+U single point with band energies, 2 runs (16 atoms, 168 k-points, spin-polarised): 16 s (bands at 28 k-points) and 50 s (bands at 155 k-points) on 16 vCPUs (AMD EPYC).", "PBEsol+U DFPT Γ-point phonons, permittivity and Born charges with their ground state (16 atoms, 32 k-points, spin-polarised): 28 min on 16 vCPUs (AMD EPYC).", "Together these used 23 vCPU-hours."]}}